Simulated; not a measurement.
{"fragment": "NO", "formula": "NO", "covered_by": "tmm*, 3 in the cell, or 2.9 a nm²", "abbreviations": {"tmm": "trimethylenemethane, C4H6"}, "face": "Ru(0001)", "about": "Part of a network of reactions for the thermal atomic layer deposition of Ru on itself. The slab was cut from the crystal at rev-vdW-DF2's lattice (a = 2.711, c = 4.276 Å), and is 6.4 Å thick, with its lowest 50% of atoms held. In rev-vdW-DF2's tests of this slab with Cl, CO and an adatom, a finer k-mesh than the energies' moved an energy of adsorption by up to 0.01 eV (0.5%), a wider cell (where the site was the same) by 0.01 eV (0.6%), and more held layers by 0.07 eV (3.3%), where the percentages are of those energies' mean size.", "method": "Plane-wave PAW DFT in our DFT code. rev-vdW-DF2 made the structures and vibrations, from starts that learned potentials proposed, and r²SCAN+rVV10, optB88-vdW and RPBE are single points on those structures. optB88-vdW is close kin to rev-vdW-DF2, so their agreement shows little. RPBE has no dispersion, so it binds large fragments too weakly, to the slab and to each other. A star marks what is adsorbed. Energies are electronic, with no zero-point energy unless they say so. PET-MAD ran with D3 dispersion. The slab is Ru64, with its lowest 32 atoms held, in a cell of 1.02 nm² by 22.5 Å, with a dipole correction. Its k-mesh is 2×2 shifted for structures and 3×3 shifted for energies, which are extrapolated from a Gaussian smearing of 0.2 eV. Each energy had a search for lower electronic states. rev-vdW-DF2's also tested for a magnet, and the other methods have spin only where it found one. In a bond or a structure the slab's atoms are marked (s) and the layer's (l), and z is from the slab's highest atom under the layer alone. Atoms count as bonded within 1.22 times the sum of their covalent radii plus 0.1 Å, and hollows of different stacking aren't told apart. Wavenumbers are with the slab held still, so by the reduced mass the stretch of a bond to one of its atoms is too low, by up to about half where that atom is much the lighter. The layer is held still too, so the stretch of a heavy atom's bond to one of its light atoms can be several times too low. The layer's copies are spectators, and whatever the equation names is added to them. Every structure has that same count, which stay whole on the slab but are arranged anew, and its energy is taken against the layer alone, as its own search arranged it, which needn't be the lowest way. What is added can squeeze the spectators into the rest of a small cell, which can cost more than on a wide face at this coverage. Only a metal atom that is added, bare or in a complex, may bond to spectators, and not if one of its ligands is their like. Any other bond to one counts as another species, and so as another step. Whether such a layer would form, or last at a process's temperature, isn't tested here.", "the_layer_alone_in_rev-vdW-DF2": {"copies_by_their_bonds": {"C to 1 Ru (×3)": 2, "C to 1 Ru (×4)": 1}}, "known_errors": ["Against 9 binding energies of H, O and small molecules on Ru, Rh and Ir, derived from measurements, the mean absolute error was 0.33 eV (29% of the mean size) in rev-vdW-DF2, 0.49 (43%) in r²SCAN+rVV10, 0.33 (29%) in optB88-vdW and 0.29 (25%) in RPBE. In rev-vdW-DF2, all of them were too strong. RPBE's error is mostly that of NH₃ and two alkanes, which it binds too weakly or not at all. In rev-vdW-DF2, 7 differences between them of over 0.2 eV (0.61 on average) were 25% off, and 100% had the right sign. So rev-vdW-DF2 missed our pass mark (0.2 eV and 25%, with differences under 50% off and 85% right in sign). Trends between faces are barely tested. No measured case had a halogen, a precursor or a large ligand, or was on Mo or a compound.", "That check is of clean faces. Among spectators only two values were checked, water's binding among O on Ru and CO's barrier to burning among O on Rh (with 0.44 of a layer, against the measured 0.5), and the mean absolute error was 0.18 eV (20% of the mean size) in rev-vdW-DF2, 0.33 (37%) in r²SCAN+rVV10, 0.18 (21%) in optB88-vdW and 0.27 (30%) in RPBE. These are too few for a pass.", "A lower arrangement may exist. A fragment that is no step's reactant has seldom had such a start.", "Of 161 random states and tops on covered faces, a search twice as long from another seed found one lower by over 0.1 eV for 29 (18%), by 1.12 eV at most, and only a higher one for 25. It found one for 1 of the 2 that had none.", "In 14 random cases with no spin in the narrower cells, VASP's r²SCAN+rVV10 gave the saddles' heights over their two ends within 0.008 eV of this program's on average (1.0% of their mean size), and 0.04 eV at worst."], "search": "The learned potential PET-MAD relaxed 72 starts, and then 32 changes to the lowest. Another learned potential relaxed the lowest again. DFT relaxed 3 of the proposed structures.", "reaction": "NO(g) → NO*", "its_energy_eV": {"covered": {"rev-vdW-DF2": -2.84, "r²SCAN+rVV10": -2.89, "optB88-vdW": -2.75, "RPBE": -1.79, "range": "1.10 eV, 43% of their mean size (0.14 eV without RPBE)", "signs": "agree"}, "clean": {"rev-vdW-DF2": -2.86, "r²SCAN+rVV10": -2.9, "optB88-vdW": -2.79, "RPBE": -2.18}}, "rise_from_the_clean_face_eV": {"rev-vdW-DF2": 0.02, "r²SCAN+rVV10": 0.01, "optB88-vdW": 0.04, "RPBE": 0.39, "range": "0.38 eV, 330% of their mean size (0.03 eV without RPBE)", "signs": "too near zero to tell"}, "in_rev-vdW-DF2": {"bonded": "N to 3 Ru", "bonded_on_the_clean_face": "N to 3 Ru", "bonds_to_the_slab_Å": {"N1–Ru(s)": [2.01, 2.04, 2.07]}, "own_bonds_Å": {"N1–O2": 1.25}, "bader_charge_e": -0.8, "bader_charges_e": {"N1": -0.28, "O2": -0.51}, "work_function_eV": {"the_layer_alone": 4.04, "with_it": 4.36}, "wavenumbers_cm-1": "165 243 325 425 495 1299", "to_the_nearest_spectators_Å": ["O2–H(l) 2.11", "O2–H(l) 2.23", "O2–H(l) 2.30"], "structure_Å": "N1 0.00 0.00 1.28; O2 0.06 0.11 2.52; Ru(s) 1.33 -0.83 -0.02; Ru(s) -0.05 1.53 -0.02; Ru(s) -1.42 -0.90 0.07; H(l) 2.01 0.91 2.55; H(l) -1.53 -1.44 2.64; H(l) 0.54 -2.14 2.51"}, "run_times": ["a search for a fragment's layers with the learned potential PET-MAD (124 atoms): 1,843 s on 16 vCPUs (AMD EPYC).", "anneals by molecular dynamics, and relaxations with a learned potential, and not DFT (94 atoms): 102 s on one shared H100.", "relaxations with a learned potential, and not DFT, 2 runs (94 to 96 atoms): 1 to 3 s each on one shared H100.", "rev-vdW-DF2 relaxation of a slab in our DFT code, 7 runs (94 to 96 atoms): 78 to 166 s each on 16 vCPUs (AMD EPYC).", "rev-vdW-DF2 single point on a slab in our DFT code, with a search for lower electronic states, 4 runs (94 to 96 atoms): 39 to 356 s each on 16 vCPUs (AMD EPYC, Intel Xeon).", "a search for a fragment's poses with the learned potential PET-MAD (66 atoms): 95 s on 16 vCPUs (AMD EPYC).", "a search for a fragment's poses among spectators with the learned potential PET-MAD (96 atoms): 230 s on 16 vCPUs (AMD EPYC).", "r²SCAN+rVV10 single point on a slab in our DFT code, with a search for lower electronic states, 2 runs (94 to 96 atoms): 204 to 462 s each on 16 vCPUs (Intel Xeon).", "optB88-vdW single point on a slab in our DFT code, with a search for lower electronic states, 2 runs (94 to 96 atoms): 59 to 66 s each on 16 vCPUs (AMD EPYC, Intel Xeon).", "RPBE single point on a slab in our DFT code, with a search for lower electronic states, 2 runs (94 to 96 atoms): 38 to 52 s each on 16 vCPUs (AMD EPYC, Intel Xeon).", "rev-vdW-DF2 force constants of an adsorbate by finite differences in our DFT code (96 atoms): 205 s on 16 vCPUs (AMD EPYC)."]}